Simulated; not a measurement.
{"formula": "CaMg5Pt2", "space_group": "Immm", "property": "optical response and colour of a metal", "method": {"name": "r²SCAN", "program": "dft", "known_error": "In our tests on 21 metals, its reflectance near 633 nm missed the measured one by 4 percentage points in the median, but by 19 to 28 in copper, TiN and AuAl₂, and in an earlier test by 38 in VN."}, "notes": ["The spectrum is that of independent particles, without local fields or spin–orbit coupling. The free electrons' damping isn't calculated, but taken as 0.1 eV. The transitions between bands are smeared by 0.1 eV, and their lifetimes, which would smooth peaks and dips, are left out.", "A reflectance is a flat surface's at normal incidence, and the colour is that of its mirror reflection in daylight. They and ε are means over polarisations. The film is free-standing and has that mean ε, and the sunlight is AM1.5G. The sphere is far smaller than the wavelength, and a value for a range is a mean over photon energy.", "The lowest plasmon is taken as the first energy at which ε₁ rises through zero with an ε₂ under 2, or under 5 if that zero is sharp. The strongest peak of energy loss can lie far higher. Over 8 eV ε₁ often grazes zero, so the plasmon can be many eV wide, and another zero could have counted. Its energy hasn't been tested against measurement."], "structure": {"cell": {"a": 4.263, "b": 8.166, "c": 9.931}, "sites": [["Ca", "2a", 0, 0, 0], ["Mg", "2d", 0.5, 0, 0.5], ["Mg", "8l", 0, 0.1822, 0.3313], ["Pt", "4j", 0.5, 0, 0.2389]], "relaxed_in": "r²SCAN", "starting_structure": "a calculated one from the Alexandria database"}, "values": {"unscreened_plasma_energy_of_free_electrons_eV": 5.37, "least_unscreened_plasma_energy_over_polarisations_eV": 5.15, "polarisation_of_plasmon_and_onset": "none, as they are those of the mean ε", "lowest_plasmon_eV": 8.76, "interband_onset_eV": null, "reflectance_percent": {"450 nm": 65, "550 nm": 69, "633 nm": 74, "650 nm": 74}, "permittivity_at_633_nm": {"ε1": -13, "ε2": 11}, "interband_ε2": {"0.5 eV": 83, "0.75 eV": 44, "1 eV": 31, "1.25 eV": 22, "1.5 eV": 17, "2 eV": 10, "3 eV": 4.9, "5 eV": 2.9}, "plasmonic_quality_−ε1/ε2_at_633_nm": 1.2, "colour_CIELAB": {"L*": 86, "a*": 2, "b*": 3, "C*": 4}, "sunlight_absorbed_by_an_opaque_piece_percent": 26, "daylight_through_a_10_nm_film_percent": 36, "width_of_hyperbolic_range_eV": 0.0, "absorption_of_a_small_sphere_in_water_um2_per_um3": {"400 to 700 nm": 27, "700 to 1350 nm": 4.0}, "mean_interband_ε2_from_800_to_2500_nm": 35}, "ground_state": {"method": "r²SCAN", "program": "dft", "energy_above_hull_meV_per_atom": 46, "magnetic_order": "none"}, "notes_on_the_results": {"notes": ["The free electrons' plasma energy is 5.37 eV (5.5 along a, 5.5 along b and 5.1 along c). With the transitions between bands, the lowest plasmon lies at 8.76 eV, where the mean ε₁ rises through zero and ε₂, with the free electrons' part, is 1.3.", "The mean ε₂ of the transitions between bands is already over 1 at 0.3 eV, the lowest energy that is looked at, so no onset is given. A clear window, in which it stays under 1 just above the plasmon, is looked for only where the plasmon lies under 5 eV.", "At 633 nm, depending on the polarisation, it reflects 70% along a, 80% along b and 70% along c, a contrast of 10 points.", "The absorption of a small sphere of it in water has no strong, clear peak between 0.5 and 5 eV, but rises to 160 μm² per μm³ by 5 eV. The sphere's plasmon needs ε₁ near −3.5 and a small ε₂."]}, "run_times": {"this_property": ["r²SCAN single point with independent-particle optics (8 atoms, 360 k-points, 115 bands, k·p interpolation between the k-points): 86 s on 4 vCPUs (AMD EPYC)."]}}